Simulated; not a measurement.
{"formula": "BaMn2(PO4)2", "space_group": "C2", "property": "a calculation that gave no result", "of": {"calculation": "a switching path"}, "method": {"name": "a switching path, for the crystal as relaxed in r²SCAN+U (U = 1.7 eV on Mn)", "program": "The DFT code for the ground state"}, "notes": ["The remaining notes are on the crystal's structure and ground state.", "In our tests on oxides of divalent Mn or Ni, the gap in r²SCAN with a U was mostly too narrow, by up to 1.8 eV.", "r²SCAN+U can choose the wrong magnetic order, or give one to a crystal that really has none."], "caution": "The crystal's structure or ground state is in some doubt; see the notes after the results.", "structure": {"cell": {"a": 9.191, "b": 5.163, "c": 25.044, "beta": 90.12}, "sites": [["Ba", "2a", 0, 0, 0], ["Ba", "4c", -0.0097, 0.9151, 0.666], ["Mn", "4c", 0.1214, 0.4799, 0.1136], ["Mn", "4c", 0.2041, 0.389, 0.4468], ["Mn", "4c", 0.1838, 0.3773, 0.7778], ["P", "4c", 0.1523, 0.4351, 0.2477], ["P", "4c", 0.1365, 0.4436, 0.5797], ["P", "4c", 0.1788, 0.4538, 0.9114], ["O", "4c", 0.0218, 0.5172, 0.4067], ["O", "4c", 0.004, 0.5025, 0.7347], ["O", "4c", 0.051, 0.553, 0.9455], ["O", "4c", 0.1146, 0.4451, 0.8543], ["O", "4c", 0.1677, 0.14, 0.2504], ["O", "4c", 0.1501, 0.1488, 0.5849], ["O", "4c", 0.1842, 0.124, 0.0847], ["O", "4c", 0.1786, 0.5385, 0.523], ["O", "4c", 0.1854, 0.5416, 0.1911], ["O", "4c", 0.222, 0.1809, 0.9311], ["O", "4c", 0.2599, 0.5825, 0.2841], ["O", "4c", 0.2613, 0.0965, 0.3828]], "relaxed_in": "r²SCAN+U (U = 1.7 eV on Mn)", "starting_structure": "a calculated one from the Open Quantum Materials Database"}, "ground_state": {"method": "r²SCAN+U", "program": "dft", "energy_above_hull_meV_per_atom": 8, "magnetic_order": "ferrimagnetic"}, "notes_on_the_results": {"notes": ["The polarisation would be the change from a reference, a non-polar structure halfway to the reversed crystal, and each near one that DFT was given couldn't be relaxed, or changed too far as it relaxed. The search went on to far references, which take a large shear, or a shift of over 1.2 Å for some atom or 0.56 Å as a root mean square, but any that DFT was given couldn't be relaxed, or changed too far as it relaxed. Of five far references that were found, DFT was given only the one that a learned potential, PET-OMat, chose after relaxing each itself. No value here is the potential's.", "The remaining notes are on the crystal's structure and ground state.", "The crystal lies 8 meV per atom above another structure of this formula, one from our own calculations in space group R-3.", "Its opposed Mn moments are equal, as in an antiferromagnet, and it counts as ferrimagnetic only because no symmetry relates their sites.", "In rougher runs, whose k-points may differ, another magnetic order lies only 2.6 meV per Mn above the one that is given, and has a gap in r²SCAN+U that is about 0.3 eV narrower."]}, "run_times": {"this_calculation": ["r²SCAN+U relaxation, 5 runs (39 atoms, spin-polarised): from 42 s (36 k-points, 2 steps) to 3.1 min (25 k-points, 16 steps) on 16 vCPUs, summing to 10 min.", "r²SCAN+U single point, 4 runs (39 atoms, spin-polarised): from 60 s (60 k-points) to 1.7 min (70 k-points) on 16 vCPUs (AMD EPYC), summing to 5.9 min.", "The learned potential PET-OMat, screening of polarisation-switching paths (39 atoms, 5 paths): 50 s on 4 vCPUs (Intel Xeon).", "Together these used 4.4 vCPU-hours."]}}